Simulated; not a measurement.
{"formula": "Y2CoRhO6", "space_group": "P2_1/c", "property": "spin–orbit splittings at the band edges", "method": {"name": "r²SCAN with spin–orbit coupling", "program": "dft", "known_error": "In our tests on 11 semiconductors with no atom heavier than tellurium, r²SCAN's split-off energies were typically 5% under the measured ones (in Carrier and Wei, arXiv:cond-mat/0403409), while its gaps are usually too narrow, and its spin splittings have had only one test against measurement (Sakano et al., arXiv:1205.3005)."}, "notes": ["The bands, and so the gap, were made self-consistent with spin–orbit coupling, with no atom moved.", "The crystal has an inversion, which with time reversal keeps every level twofold, so no band's spins are split.", "Coordinates of k are in the reciprocal axes of the conventional cell.", "The remaining notes are on the crystal's structure and ground state.", "In a compound of low-spin Fe, Co or Ni without moments, the gap in r²SCAN+U can be too wide as well as too narrow."], "structure": {"cell": {"a": 5.185, "b": 5.59, "c": 9.139, "beta": 125.08}, "sites": [["Y", "4e", 0.2259, 0.0775, 0.7497], ["Co", "2a", 0, 0, 0], ["Rh", "2d", 0.5, 0, 0.5], ["O", "4e", 0.12, 0.2036, 0.4421], ["O", "4e", 0.2524, 0.6863, 0.4459], ["O", "4e", 0.3574, 0.0393, 0.2422]], "relaxed_in": "r²SCAN+U (U = 2.3 eV on Co)", "starting_structure": "a calculated one from the Alexandria database"}, "values": {"r²SCAN_gap_without_the_coupling_eV": 1.09, "r²SCAN_gap_with_the_coupling_eV": 1.08, "valence_top_at": "zone-boundary point k = (0.5, 0.5, −0.5)", "conduction_bottom_at": "Γ", "valence_spin_splitting_meV": 0, "valence_spin_splitting_coefficient_α_eV_Å": 0, "conduction_spin_splitting_meV": 0, "conduction_spin_splitting_coefficient_α_eV_Å": 0}, "ground_state": {"method": "r²SCAN+U", "program": "dft", "energy_above_hull_meV_per_atom": 24, "magnetic_order": "none"}, "notes_on_the_results": {"notes": ["Without the coupling, the conduction edge at Γ has three levels within 270 meV. With it, the second pair of levels there lies 16 meV higher than the first, and the third 273 meV higher. The closest fit to one threefold level has a split-off energy of 18 meV. That doesn't count as a value, since unrelated levels can fit so small an energy by chance.", "Without the coupling, the valence edge isn't a threefold level that lies clear of the other bands, so it gets no split-off energy."]}, "run_times": {"this_property": ["r²SCAN single point (20 atoms, 48 k-points): 10 s on 4 vCPUs (AMD EPYC).", "r²SCAN single point (20 atoms, 200 k-points): 10 s on 16 vCPUs (AMD EPYC).", "r²SCAN single point with band energies, 2 runs (20 atoms, 48 k-points): 8 s (bands at 38 k-points) and 10 s (bands at 113 k-points) on 16 vCPUs (AMD EPYC).", "r²SCAN+SOC single point with band energies (20 atoms, 48 k-points, with a search for the band edges over many further k-points): 17 s on 16 vCPUs (AMD EPYC).", "Together these used 13 vCPU-minutes."]}}